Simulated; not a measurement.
{"material": "amorphous Hf₀.₉Si₀.₁O₂ on InAs", "family": "amorphous insulators on silicon, germanium and other cubic channels", "design": {"channel": "InAs", "host": "Hf", "guest": "Si", "share": 0.1, "nitrogen": 0}, "what": "one periodic stack of amorphous Hf₀.₉Si₀.₁O₂ and InAs(001), with two interfaces", "formula": "Hf45In48As40O112Si5", "method": "A stack is periodic, with two abrupt interfaces on InAs(001), and has no native oxide, interlayer, hydrogen or fixed charge. Both of the channel's faces end in In. The insulator has just enough extra anions to take the electrons of the faces' cut bonds. The insulator was melted and quenched between the faces by the learned potential PET-MAD, with every mass set to 25 u, under restraints that keep the channel whole, its back bonds free of anions, the anions apart and the film unpolarised. Then r²SCAN relaxed it for up to about eight steps at one k-point, with the channel's inner planes held, and lined up the two sides by the potentials at their atoms. The insulator's edges are medians over 6 cells of the glass alone, which PET-MAD quenched and r²SCAN relaxed. They are from PBE0 with 1/ε∞ of exact exchange, in one snapshot of PET-MAD's zero-point and 300 K vibrations. The channel's edges are HSE06's at r²SCAN's lattice, with the valence edge raised as spin–orbit coupling raises r²SCAN's. The code is our DFT code, but for the channel's lattice and spin–orbit shift and the glass's ε∞, which are VASP's.", "check_against_measurements": {"summary": "This method failed its check, against internal photoemission from one group on 12 channels and photoemission from seven groups on silicon. Between channels, a change in the insulator's conduction edge over the channel's valence edge was 0.68 eV off (root mean square), where 0.5 was allowed and predicting no change gives 0.70. A change of insulator was 0.69 eV off for electrons, against 0.64, and 0.87 for holes, against 0.92. Without silica, both were about twice as far off as predicting no change. Against internal photoemission, the conduction edges of insulators other than silica lay 0.5 eV too low on silicon, on average, and 0.5 eV too high on germanium. Barriers for holes were 0.7 eV too high on average, and Al₂O₃'s and HfO₂'s on silicon 0.9 to 2.3 eV too high. Nine of the alloy channels weren't compared, SiGe among them. The channel's gap, which the barrier for electrons subtracts, is unchecked, as are the density, the permittivity and the bonds.", "properties": {}}, "caveats": ["The potential feels no long-range field, and it sets where the ions near the interface end up, and so the interface's dipole. Melting eight pairs again in r²SCAN moved their mean barriers by up to 0.7 eV, and the standard errors leave that out.", "A stack has a gap if r²SCAN gives it over 0.3 eV at its one k-point. The others are averaged in, and the mean is unsound if they are the majority.", "By our own rule, a cell is partly crystallised if its cations' strongest Bragg peak is over half a perfect crystal's. Glassy ones have 0.15 to 0.4 of it, and some lie between.", "The hybrid's gaps of these glasses can miss those of real films by about 2 eV either way. Silica's is 9.9 eV against a measured 8.9 (Afanas'ev and Stesmans, 2000)."], "this_stack": {"electron_barrier_ev": 3.441, "hole_barrier_ev": 2.8, "r2scan_gap_at_one_k_point_ev": 1.207}, "mean_of_all_stacks": {"electron_barrier_ev": 3.641, "hole_barrier_ev": 2.602, "percent_with_a_gap": 100.0}, "partly_crystallised": false, "strongest_bragg_peak_of_the_cations": 0.188, "mean_atom_of_the_channel_faces": {"bonds_to_insulator_anions": 2.438, "bonds_to_insulator_cations": 0.125, "bonds_along_the_face": 0.0, "share_with_under_four_bonds": 0.062}, "largest_force_left_ev_angstrom": 0.058, "quench_ps": 13.8, "structure_from_learned_potential": {"lattice_angstrom": [[12.219, 0.0, 0.0], [0.0, 12.219, 0.0], [0.0, 0.0, 32.699]], "sites_fractional": [["In", 0.9601, 0.0114, 0.4816], ["In", 0.2154, 0.2143, 0.4644], ["In", 0.0169, 0.5276, 0.4651], ["In", 0.2085, 0.7505, 0.4489], ["In", 0.5099, 0.0027, 0.4807], ["In", 0.7636, 0.3055, 0.4632], ["In", 0.4436, 0.4927, 0.4709], ["In", 0.7465, 0.7526, 0.463], ["As", 0.1249, 0.3768, 0.4218], ["As", 0.3755, 0.1111, 0.4244], ["As", 0.098, 0.905, 0.4172], ["As", 0.3645, 0.6322, 0.4177], ["As", 0.6031, 0.3943, 0.423], ["As", 0.8601, 0.1344, 0.4252], ["As", 0.6216, 0.8879, 0.4223], ["As", 0.8728, 0.6299, 0.4167], ["In", 0.9969, 0.25, 0.3759], ["In", 0.251, 0.0003, 0.3731], ["In", 0.0008, 0.7549, 0.3719], ["In", 0.2472, 0.4942, 0.3722], ["In", 0.4945, 0.2456, 0.3766], ["In", 0.7502, 0.0037, 0.3743], ["In", 0.5044, 0.7571, 0.3741], ["In", 0.7458, 0.5005, 0.3733], ["As", 0.125, 0.125, 0.327], ["As", 0.375, 0.375, 0.327], ["As", 0.125, 0.625, 0.327], ["As", 0.375, 0.875, 0.327], ["As", 0.625, 0.125, 0.327], ["As", 0.875, 0.375, 0.327], ["As", 0.625, 0.625, 0.327], ["As", 0.875, 0.875, 0.327], ["In", 0.0, 0.0, 0.2803], ["In", 0.25, 0.25, 0.2803], ["In", 0.0, 0.5, 0.2803], ["In", 0.25, 0.75, 0.2803], ["In", 0.5, 0.0, 0.2803], ["In", 0.75, 0.25, 0.2803], ["In", 0.5, 0.5, 0.2803], ["In", 0.75, 0.75, 0.2803], ["As", 0.125, 0.375, 0.2335], ["As", 0.375, 0.125, 0.2335], ["As", 0.125, 0.875, 0.2335], ["As", 0.375, 0.625, 0.2335], ["As", 0.625, 0.375, 0.2335], ["As", 0.875, 0.125, 0.2335], ["As", 0.625, 0.875, 0.2335], ["As", 0.875, 0.625, 0.2335], ["In", 0.0, 0.25, 0.1868], ["In", 0.25, 0.0, 0.1868], ["In", 0.0, 0.75, 0.1868], ["In", 0.25, 0.5, 0.1868], ["In", 0.5, 0.25, 0.1868], ["In", 0.75, 0.0, 0.1868], ["In", 0.5, 0.75, 0.1868], ["In", 0.75, 0.5, 0.1868], ["As", 0.125, 0.125, 0.1401], ["As", 0.375, 0.375, 0.1401], ["As", 0.125, 0.625, 0.1401], ["As", 0.375, 0.875, 0.1401], ["As", 0.625, 0.125, 0.1401], ["As", 0.875, 0.375, 0.1401], ["As", 0.625, 0.625, 0.1401], ["As", 0.875, 0.875, 0.1401], ["In", 0.0015, 0.9991, 0.0933], ["In", 0.246, 0.2486, 0.0917], ["In", 0.0084, 0.4915, 0.0927], ["In", 0.2525, 0.7522, 0.0918], ["In", 0.4966, 0.9939, 0.0929], ["In", 0.762, 0.2433, 0.0954], ["In", 0.498, 0.5029, 0.0955], ["In", 0.7555, 0.7457, 0.0942], ["As", 0.1131, 0.3597, 0.0409], ["As", 0.3581, 0.1069, 0.0457], ["As", 0.1268, 0.881, 0.0436], ["As", 0.3824, 0.6268, 0.0441], ["As", 0.6355, 0.3787, 0.0566], ["As", 0.8953, 0.1384, 0.0453], ["As", 0.6238, 0.8642, 0.0473], ["As", 0.8875, 0.6255, 0.0483], ["In", 0.9636, 0.2637, 0.9769], ["In", 0.2015, 0.0327, 0.9902], ["In", 0.0217, 0.7373, 0.9996], ["In", 0.2819, 0.4592, 0.0101], ["In", 0.5202, 0.2283, 0.0217], ["In", 0.7466, 0.014, 0.015], ["In", 0.5358, 0.718, 0.9966], ["In", 0.75, 0.5039, 0.0078], ["O", 0.0289, 0.2152, 0.8592], ["O", 0.9044, 0.8676, 0.8013], ["O", 0.0151, 0.6853, 0.6686], ["Hf", 0.3341, 0.2803, 0.6354], ["O", 0.5592, 0.0221, 0.6176], ["O", 0.2432, 0.184, 0.8508], ["O", 0.0917, 0.6802, 0.4856], ["Hf", 0.7643, 0.9163, 0.5537], ["O", 0.5796, 0.3275, 0.7252], ["Hf", 0.6532, 0.1136, 0.9303], ["O", 0.62, 0.8162, 0.5873], ["O", 0.1041, 0.1011, 0.4906], ["O", 0.8642, 0.2877, 0.7393], ["O", 0.255, 0.6132, 0.8792], ["Hf", 0.4929, 0.8668, 0.8944], ["Hf", 0.5646, 0.8019, 0.8042], ["O", 0.3671, 0.0103, 0.8937], ["O", 0.1811, 0.3981, 0.862], ["Hf", 0.8317, 0.0171, 0.6651], ["O", 0.2926, 0.3713, 0.5759], ["O", 0.8204, 0.5982, 0.6542], ["Hf", 0.4386, 0.3545, 0.9387], ["O", 0.5011, 0.1961, 0.926], ["Hf", 0.8492, 0.9003, 0.9118], ["Si", 0.9624, 0.7963, 0.6916], ["O", 0.1517, 0.7993, 0.8168], ["O", 0.0735, 0.3619, 0.9312], ["O", 0.9249, 0.5034, 0.8073], ["Hf", 0.2792, 0.7107, 0.83], ["O", 0.531, 0.9402, 0.8395], ["O", 0.8538, 0.858, 0.5003], ["O", 0.3293, 0.8191, 0.8812], ["O", 0.4111, 0.3467, 0.9983], ["O", 0.8636, 0.0578, 0.5356], ["Hf", 0.7171, 0.6694, 0.6008], ["O", 0.9199, 0.1507, 0.636], ["O", 0.0851, 0.0744, 0.5859], ["O", 0.4853, 0.2496, 0.6641], ["Si", 0.3252, 0.8328, 0.6079], ["Hf", 0.393, 0.1648, 0.8789], ["O", 0.1015, 0.1449, 0.9565], ["O", 0.8302, 0.769, 0.5744], ["Hf", 0.1287, 0.6725, 0.6193], ["Hf", 0.8037, 0.8706, 0.758], ["O", 0.5652, 0.9765, 0.9271], ["O", 0.9725, 0.795, 0.8781], ["O", 0.1811, 0.1622, 0.7457], ["O", 0.9285, 0.8843, 0.6581], ["Hf", 0.7895, 0.1548, 0.7509], ["Hf", 0.9773, 0.7522, 0.5252], ["O", 0.7661, 0.5146, 0.7429], ["O", 0.2467, 0.9147, 0.949], ["O", 0.69, 0.3538, 0.803], ["Hf", 0.6386, 0.0667, 0.8238], ["O", 0.4212, 0.36, 0.8719], ["Hf", 0.8504, 0.17, 0.5804], ["O", 0.641, 0.4892, 0.8775], ["O", 0.6392, 0.1364, 0.9917], ["O", 0.6867, 0.2511, 0.8841], ["Hf", 0.5604, 0.1558, 0.7085], ["O", 0.5128, 0.9979, 0.6966], ["O", 0.1506, 0.296, 0.6273], ["Hf", 0.5409, 0.4104, 0.6712], ["Hf", 0.0015, 0.4108, 0.8467], ["O", 0.8382, 0.3875, 0.9744], ["O", 0.9263, 0.3114, 0.5729], ["O", 0.0591, 0.7379, 0.5758], ["Hf", 0.1672, 0.5203, 0.9132], ["O", 0.2265, 0.7869, 0.6367], ["Hf", 0.4038, 0.5297, 0.5797], ["Hf", 0.8883, 0.4439, 0.5366], ["Hf", 0.1332, 0.4222, 0.5865], ["O", 0.6595, 0.4017, 0.6344], ["O", 0.9341, 0.0123, 0.8781], ["O", 0.7752, 0.525, 0.5755], ["O", 0.8687, 0.3479, 0.8722], ["O", 0.2795, 0.9212, 0.5752], ["O", 0.7357, 0.3666, 0.5241], ["O", 0.2707, 0.1548, 0.528], ["O", 0.9716, 0.4961, 0.7025], ["O", 0.7771, 0.9905, 0.9538], ["O", 0.2301, 0.5594, 0.596], ["Hf", 0.091, 0.1453, 0.6387], ["O", 0.627, 0.1383, 0.7652], ["Hf", 0.5102, 0.7469, 0.5391], ["O", 0.8551, 0.7475, 0.7164], ["O", 0.8632, 0.0133, 0.7326], ["O", 0.3033, 0.4708, 0.9458], ["O", 0.3469, 0.3587, 0.4854], ["O", 0.6531, 0.6098, 0.9722], ["O", 0.0544, 0.0626, 0.6883], ["Hf", 0.5823, 0.8872, 0.6476], ["O", 0.8356, 0.2057, 0.9322], ["O", 0.6539, 0.7191, 0.5141], ["O", 0.0712, 0.0433, 0.7964], ["Hf", 0.6503, 0.4135, 0.5738], ["O", 0.5691, 0.5793, 0.5871], ["O", 0.5023, 0.1589, 0.5158], ["O", 0.7119, 0.915, 0.682], ["O", 0.2559, 0.9466, 0.7233], ["O", 0.3922, 0.7286, 0.5881], ["O", 0.7258, 0.0429, 0.8773], ["O", 0.4316, 0.2052, 0.5908], ["O", 0.6684, 0.7374, 0.7574], ["O", 0.9221, 0.8001, 0.9542], ["O", 0.7805, 0.0095, 0.605], ["O", 0.5281, 0.7409, 0.9337], ["O", 0.3887, 0.1466, 0.7286], ["Hf", 0.0376, 0.9021, 0.8385], ["O", 0.5198, 0.1796, 0.8389], ["O", 0.2677, 0.1208, 0.6497], ["Si", 0.2905, 0.2379, 0.7357], ["Hf", 0.1731, 0.0179, 0.5416], ["Hf", 0.3524, 0.0125, 0.6847], ["Hf", 0.1311, 0.1997, 0.8055], ["Hf", 0.6579, 0.6396, 0.9083], ["O", 0.0637, 0.4494, 0.5351], ["O", 0.2813, 0.5629, 0.8014], ["Hf", 0.8606, 0.1668, 0.8711], ["O", 0.4251, 0.6015, 0.5227], ["O", 0.6447, 0.717, 0.6565], ["O", 0.6003, 0.3833, 0.9443], ["O", 0.2891, 0.3149, 0.6961], ["O", 0.3031, 0.243, 0.9247], ["Hf", 0.7109, 0.6468, 0.7071], ["O", 0.6928, 0.2258, 0.5821], ["O", 0.7708, 0.756, 0.9], ["Hf", 0.6167, 0.4446, 0.7627], ["O", 0.7201, 0.139, 0.6919], ["O", 0.4951, 0.403, 0.5519], ["O", 0.0418, 0.8457, 0.7256], ["Hf", 0.5712, 0.1201, 0.5719], ["O", 0.6327, 0.9976, 0.5328], ["O", 0.4903, 0.4423, 0.803], ["O", 0.9028, 0.3961, 0.4782], ["O", 0.156, 0.9646, 0.8765], ["O", 0.5807, 0.7365, 0.859], ["Hf", 0.1075, 0.9924, 0.7374], ["O", 0.6751, 0.9322, 0.7873], ["O", 0.4454, 0.8626, 0.5079], ["Hf", 0.3856, 0.2683, 0.5341], ["O", 0.413, 0.7638, 0.7981], ["Hf", 0.1481, 0.2349, 0.9065], ["O", 0.0243, 0.5224, 0.6238], ["Hf", 0.9138, 0.4332, 0.7543], ["Hf", 0.5859, 0.3523, 0.8494], ["Si", 0.2617, 0.9258, 0.9003], ["O", 0.0235, 0.5511, 0.8796], ["Hf", 0.935, 0.6624, 0.9113], ["O", 0.2879, 0.3049, 0.7805], ["Hf", 0.3223, 0.4239, 0.8224], ["O", 0.0422, 0.3337, 0.7908], ["O", 0.9116, 0.603, 0.516], ["Si", 0.9468, 0.5632, 0.6621], ["O", 0.5764, 0.5419, 0.7092], ["O", 0.809, 0.5526, 0.9188], ["Hf", 0.7591, 0.3822, 0.9196], ["O", 0.7997, 0.1363, 0.8128], ["O", 0.411, 0.4436, 0.636], ["O", 0.0677, 0.6267, 0.951], ["O", 0.4035, 0.8861, 0.6444], ["O", 0.066, 0.9032, 0.5195]]}, "structure_after_r2scan": {"lattice_angstrom": [[12.219, 0.0, 0.0], [0.0, 12.219, 0.0], [0.0, 0.0, 32.699]], "sites_fractional": [["In", 0.9669, 0.0015, 0.4811], ["In", 0.2213, 0.2061, 0.4642], ["In", 0.0283, 0.5192, 0.4663], ["In", 0.215, 0.7521, 0.4515], ["In", 0.5195, 0.9929, 0.481], ["In", 0.7688, 0.3004, 0.4626], ["In", 0.4479, 0.4848, 0.4703], ["In", 0.7539, 0.7451, 0.4626], ["As", 0.1319, 0.3704, 0.4218], ["As", 0.3803, 0.1038, 0.4244], ["As", 0.0998, 0.9002, 0.4172], ["As", 0.3667, 0.6304, 0.4191], ["As", 0.6067, 0.39, 0.4229], ["As", 0.8655, 0.1305, 0.4256], ["As", 0.6287, 0.8832, 0.4223], ["As", 0.8799, 0.6215, 0.4176], ["In", 0.9976, 0.2496, 0.3762], ["In", 0.2509, 0.9996, 0.3733], ["In", 0.999, 0.7518, 0.3724], ["In", 0.2484, 0.4954, 0.3726], ["In", 0.4939, 0.2435, 0.377], ["In", 0.7523, 0.0047, 0.3744], ["In", 0.5042, 0.7562, 0.3749], ["In", 0.7466, 0.5004, 0.3738], ["As", 0.125, 0.125, 0.327], ["As", 0.375, 0.375, 0.327], ["As", 0.125, 0.625, 0.327], ["As", 0.375, 0.875, 0.327], ["As", 0.625, 0.125, 0.327], ["As", 0.875, 0.375, 0.327], ["As", 0.625, 0.625, 0.327], ["As", 0.875, 0.875, 0.327], ["In", 0.0, 0.0, 0.2803], ["In", 0.25, 0.25, 0.2803], ["In", 0.0, 0.5, 0.2803], ["In", 0.25, 0.75, 0.2803], ["In", 0.5, 0.0, 0.2803], ["In", 0.75, 0.25, 0.2803], ["In", 0.5, 0.5, 0.2803], ["In", 0.75, 0.75, 0.2803], ["As", 0.125, 0.375, 0.2335], ["As", 0.375, 0.125, 0.2335], ["As", 0.125, 0.875, 0.2335], ["As", 0.375, 0.625, 0.2335], ["As", 0.625, 0.375, 0.2335], ["As", 0.875, 0.125, 0.2335], ["As", 0.625, 0.875, 0.2335], ["As", 0.875, 0.625, 0.2335], ["In", 0.0, 0.25, 0.1868], ["In", 0.25, 0.0, 0.1868], ["In", 0.0, 0.75, 0.1868], ["In", 0.25, 0.5, 0.1868], ["In", 0.5, 0.25, 0.1868], ["In", 0.75, 0.0, 0.1868], ["In", 0.5, 0.75, 0.1868], ["In", 0.75, 0.5, 0.1868], ["As", 0.125, 0.125, 0.1401], ["As", 0.375, 0.375, 0.1401], ["As", 0.125, 0.625, 0.1401], ["As", 0.375, 0.875, 0.1401], ["As", 0.625, 0.125, 0.1401], ["As", 0.875, 0.375, 0.1401], ["As", 0.625, 0.625, 0.1401], ["As", 0.875, 0.875, 0.1401], ["In", 0.0038, 0.9971, 0.0928], ["In", 0.2486, 0.246, 0.0913], ["In", 0.0098, 0.4898, 0.0921], ["In", 0.2547, 0.7499, 0.0914], ["In", 0.499, 0.9913, 0.0925], ["In", 0.7638, 0.2423, 0.0949], ["In", 0.5, 0.5013, 0.0946], ["In", 0.7562, 0.745, 0.0937], ["As", 0.1154, 0.3565, 0.04], ["As", 0.3621, 0.1051, 0.0449], ["As", 0.1316, 0.8802, 0.0427], ["As", 0.3843, 0.6246, 0.0425], ["As", 0.6394, 0.3786, 0.0552], ["As", 0.9, 0.1387, 0.0449], ["As", 0.6261, 0.8628, 0.0458], ["As", 0.8895, 0.625, 0.0476], ["In", 0.9712, 0.2614, 0.9759], ["In", 0.2086, 0.03, 0.9888], ["In", 0.0252, 0.7357, 0.9992], ["In", 0.2858, 0.4547, 0.0085], ["In", 0.5249, 0.2267, 0.021], ["In", 0.7516, 0.013, 0.0146], ["In", 0.539, 0.7152, 0.995], ["In", 0.7551, 0.502, 0.0059], ["O", 0.0355, 0.2094, 0.8578], ["O", 0.9135, 0.8584, 0.7989], ["O", 0.0254, 0.6703, 0.6681], ["Hf", 0.3418, 0.2679, 0.634], ["O", 0.5827, 0.012, 0.6182], ["O", 0.2508, 0.1812, 0.8489], ["O", 0.097, 0.6746, 0.4854], ["Hf", 0.7742, 0.9075, 0.5545], ["O", 0.5907, 0.3124, 0.724], ["Hf", 0.6557, 0.1067, 0.9294], ["O", 0.6318, 0.8039, 0.5867], ["O", 0.1104, 0.0919, 0.4902], ["O", 0.8728, 0.275, 0.739], ["O", 0.2502, 0.6173, 0.8796], ["Hf", 0.4973, 0.8603, 0.8926], ["Hf", 0.572, 0.7918, 0.803], ["O", 0.3727, 0.0057, 0.8915], ["O", 0.1867, 0.3958, 0.8612], ["Hf", 0.8506, 0.0073, 0.6655], ["O", 0.3006, 0.3568, 0.5746], ["O", 0.8307, 0.5847, 0.6538], ["Hf", 0.4431, 0.3518, 0.9373], ["O", 0.5061, 0.1928, 0.9251], ["Hf", 0.852, 0.8967, 0.9109], ["Si", 0.9722, 0.7807, 0.6912], ["O", 0.1571, 0.7945, 0.8149], ["O", 0.0783, 0.3578, 0.93], ["O", 0.9365, 0.4974, 0.8046], ["Hf", 0.2834, 0.7057, 0.8292], ["O", 0.5379, 0.9306, 0.8378], ["O", 0.8604, 0.8494, 0.5003], ["O", 0.3344, 0.815, 0.8795], ["O", 0.4158, 0.3435, 0.9967], ["O", 0.8715, 0.0499, 0.5346], ["Hf", 0.7266, 0.6578, 0.6009], ["O", 0.9296, 0.1455, 0.636], ["O", 0.0944, 0.0673, 0.5856], ["O", 0.4938, 0.2349, 0.663], ["Si", 0.3349, 0.8229, 0.6067], ["Hf", 0.3992, 0.1604, 0.8779], ["O", 0.109, 0.142, 0.955], ["O", 0.8403, 0.7574, 0.5735], ["Hf", 0.141, 0.6592, 0.6194], ["Hf", 0.8108, 0.8592, 0.7562], ["O", 0.5674, 0.9709, 0.9256], ["O", 0.9748, 0.7893, 0.8769], ["O", 0.1876, 0.1512, 0.7435], ["O", 0.9372, 0.8679, 0.6575], ["Hf", 0.7973, 0.1431, 0.7509], ["Hf", 0.9835, 0.7431, 0.5266], ["O", 0.7753, 0.5001, 0.7419], ["O", 0.2541, 0.9117, 0.9477], ["O", 0.6977, 0.3418, 0.8023], ["Hf", 0.6456, 0.0564, 0.823], ["O", 0.4279, 0.3538, 0.8704], ["Hf", 0.861, 0.1604, 0.58], ["O", 0.6485, 0.4839, 0.8744], ["O", 0.6439, 0.1344, 0.9904], ["O", 0.6951, 0.2438, 0.8838], ["Hf", 0.5712, 0.1416, 0.7071], ["O", 0.5219, 0.9832, 0.6963], ["O", 0.1591, 0.2851, 0.6269], ["Hf", 0.5487, 0.3954, 0.6705], ["Hf", 0.0086, 0.4066, 0.8452], ["O", 0.8433, 0.384, 0.9735], ["O", 0.9386, 0.3007, 0.5714], ["O", 0.0712, 0.7232, 0.5757], ["Hf", 0.1687, 0.5183, 0.9128], ["O", 0.2373, 0.7759, 0.6357], ["Hf", 0.4127, 0.5178, 0.5794], ["Hf", 0.8971, 0.4348, 0.5359], ["Hf", 0.1413, 0.4091, 0.5849], ["O", 0.6674, 0.3877, 0.634], ["O", 0.9399, 0.0063, 0.877], ["O", 0.7846, 0.5137, 0.5756], ["O", 0.8749, 0.3438, 0.8701], ["O", 0.2877, 0.91, 0.5737], ["O", 0.7436, 0.3588, 0.5234], ["O", 0.2791, 0.1438, 0.5268], ["O", 0.9827, 0.4791, 0.7006], ["O", 0.7807, 0.9872, 0.9532], ["O", 0.2395, 0.5458, 0.595], ["Hf", 0.0993, 0.1351, 0.6388], ["O", 0.6333, 0.1252, 0.7644], ["Hf", 0.5197, 0.7356, 0.5386], ["O", 0.865, 0.733, 0.7162], ["O", 0.8742, 0.0034, 0.733], ["O", 0.3068, 0.4671, 0.944], ["O", 0.3548, 0.3476, 0.4846], ["O", 0.657, 0.6083, 0.9713], ["O", 0.0547, 0.0458, 0.6867], ["Hf", 0.5948, 0.8768, 0.6487], ["O", 0.8475, 0.2031, 0.9311], ["O", 0.6594, 0.7026, 0.5122], ["O", 0.0778, 0.0345, 0.795], ["Hf", 0.6591, 0.4036, 0.5736], ["O", 0.5787, 0.5679, 0.5871], ["O", 0.5134, 0.1484, 0.5149], ["O", 0.7265, 0.9057, 0.682], ["O", 0.2612, 0.9348, 0.7217], ["O", 0.4021, 0.718, 0.5874], ["O", 0.732, 0.0352, 0.8771], ["O", 0.4392, 0.1901, 0.5898], ["O", 0.6754, 0.7264, 0.7558], ["O", 0.9265, 0.7972, 0.9534], ["O", 0.8002, 0.9984, 0.6052], ["O", 0.5308, 0.7339, 0.9316], ["O", 0.3961, 0.1336, 0.7273], ["Hf", 0.0421, 0.8954, 0.8377], ["O", 0.5281, 0.1698, 0.8389], ["O", 0.2743, 0.1079, 0.6495], ["Si", 0.2982, 0.2257, 0.7342], ["Hf", 0.1806, 0.0086, 0.5411], ["Hf", 0.3599, 0.0007, 0.6844], ["Hf", 0.1375, 0.1901, 0.804], ["Hf", 0.6622, 0.633, 0.907], ["O", 0.0739, 0.4396, 0.5331], ["O", 0.292, 0.5543, 0.8027], ["Hf", 0.8679, 0.1613, 0.8704], ["O", 0.4338, 0.5893, 0.5227], ["O", 0.6553, 0.7067, 0.6565], ["O", 0.6054, 0.3819, 0.9412], ["O", 0.2992, 0.3034, 0.6947], ["O", 0.3087, 0.2396, 0.9231], ["Hf", 0.7206, 0.6328, 0.7069], ["O", 0.7027, 0.2148, 0.5808], ["O", 0.7745, 0.7511, 0.8997], ["Hf", 0.6249, 0.4304, 0.7614], ["O", 0.7307, 0.1268, 0.6916], ["O", 0.5038, 0.3906, 0.5518], ["O", 0.0527, 0.8318, 0.7244], ["Hf", 0.5807, 0.1096, 0.5722], ["O", 0.6409, 0.9856, 0.5338], ["O", 0.4967, 0.4278, 0.8007], ["O", 0.9087, 0.3902, 0.4771], ["O", 0.1615, 0.9599, 0.8752], ["O", 0.5881, 0.727, 0.8575], ["Hf", 0.113, 0.98, 0.7364], ["O", 0.6854, 0.9211, 0.787], ["O", 0.4549, 0.8511, 0.5073], ["Hf", 0.3954, 0.2562, 0.5329], ["O", 0.4198, 0.756, 0.7978], ["Hf", 0.1539, 0.2318, 0.9052], ["O", 0.0331, 0.5092, 0.622], ["Hf", 0.9242, 0.4208, 0.7528], ["Hf", 0.594, 0.3446, 0.8488], ["Si", 0.2675, 0.9218, 0.8989], ["O", 0.0237, 0.5449, 0.8794], ["Hf", 0.9374, 0.6588, 0.9111], ["O", 0.2955, 0.2942, 0.7783], ["Hf", 0.33, 0.4121, 0.8208], ["O", 0.0509, 0.3248, 0.789], ["O", 0.9214, 0.593, 0.5164], ["Si", 0.9574, 0.5489, 0.6608], ["O", 0.586, 0.5272, 0.7079], ["O", 0.8117, 0.5474, 0.9185], ["Hf", 0.7677, 0.3767, 0.9184], ["O", 0.8058, 0.1277, 0.8125], ["O", 0.4194, 0.4296, 0.635], ["O", 0.0698, 0.6228, 0.9507], ["O", 0.4143, 0.8803, 0.6418], ["O", 0.0729, 0.8941, 0.5201]]}, "definitions": "The barrier for holes is the channel's valence edge less the insulator's, and that for electrons is the insulator's conduction edge less the channel's. By our own rule, the glass's valence edge passes over one filled level for every 20 anions, which in oxides usually puts it 0.2 to 0.7 eV under the highest, and with nitrogen can put it further. Its conduction edge passes over up to as many empty levels that are spread over fewer than ten atoms.", "run_times": ["r²SCAN and HSE06 on the channel's crystal in our DFT code (8 atoms): 52 s on 16 vCPUs (AMD EPYC).", "melt, quench and vibrations of the glass with PET-MAD, 6 runs (99 atoms): 1,576 to 2,757 s each on 4 vCPUs (AMD EPYC).", "r²SCAN relaxation of the glass in our DFT code, 6 runs (99 atoms): 158 to 299 s each on 16 vCPUs (AMD EPYC, Intel Xeon).", "levels of the glass in our DFT code, once with HSE06 and twice with dielectric-dependent PBE0, 6 runs (99 atoms): 419 to 753 s each on 16 vCPUs (AMD EPYC, Intel Xeon).", "melt and quench of the insulator on the channel with PET-MAD, 10 runs (250 atoms): 681 to 1,716 s each on 16 vCPUs (AMD EPYC, Intel Xeon).", "r²SCAN relaxation of the stack in our DFT code, 10 runs (250 atoms): 409 to 1,880 s each on 16 vCPUs (AMD EPYC, Intel Xeon)."]}